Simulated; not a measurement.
{"formula": "Ba3As2P4O16", "space_group": "C2/c", "property": "point defect", "of": {"defect": "Ba vacancy", "site": ["Ba", "8f", 0.2125, 0.0695, 0.7742]}, "method": {"name": "r²SCAN supercell at one k-point, searched from several starting structures in PBEsol, corrected for its size, and set against HSE06's band edges", "program": "VASP 6.6.1, with our DFT code for the band edges and the permittivity, and pydefect 0.10.1 for the correction"}, "notes": ["Only the nearest neighbours are listed, so longer bonds may be left out.", "The remaining notes are on the crystal's structure and ground state.", "The gap in r²SCAN is typically 20 to 30% too narrow, by our tests."], "caution": "Some of these results are doubtful; see the notes after them.", "values": {"stable_charges": null, "transition_levels": null, "formation_energy_with_fermi_level_at_valence_band_top_eV": null, "formation_energy_with_fermi_level_in_mid_gap_eV": null}, "structure": {"cell": {"a": 20.761, "b": 8.51, "c": 8.934, "beta": 107.73}, "sites": [["Ba", "4e", 0, 0.0321, 0.25], ["Ba", "8f", 0.2125, 0.0695, 0.7742], ["As", "8f", 0.0946, 0.4818, 0.6779], ["P", "8f", 0.1185, 0.2011, 0.0099], ["P", "8f", 0.1413, 0.3057, 0.4436], ["O", "8f", 0.0657, 0.2972, 0.3834], ["O", "8f", 0.0838, 0.07, 0.072], ["O", "8f", 0.0844, 0.3641, 0.0389], ["O", "8f", 0.1027, 0.1924, 0.8319], ["O", "8f", 0.163, 0.381, 0.6169], ["O", "8f", 0.1647, 0.4337, 0.339], ["O", "8f", 0.1823, 0.1588, 0.4561], ["O", "8f", 0.1945, 0.2054, 0.0928]], "relaxed_in": "r²SCAN", "starting_structure": "a guess, made by putting other elements into another crystal's structure, and relaxing or resizing it with learned potentials"}, "ground_state": {"method": "r²SCAN", "program": "our DFT code", "energy_above_hull_meV_per_atom": 0, "magnetic_order": "none"}, "notes_on_the_results": {"notes": ["Charges from +4 to −2 were calculated, in a supercell of 100 atoms whose images lie 11.2 Å apart. There, at one mean-value k-point, away from Γ, VASP relaxed 64 defect structures with PBEsol, and then, with r²SCAN, the best at each charge that the defect held. A relaxation stops, often at its first step in the second functional, once it is predicted to gain under 4 meV more in the first or 8 meV in the second, and that gain is counted. One that runs out of steps may have up to 50 meV left. The size correction (after Kumagai and Oba) uses a static permittivity of 7.0 to 10.0 by axis. Of two sites it is on the one that is lowest at a charge of −2, by 0.44 eV in PBEsol. Its other charges were started only there, and on another site its levels may differ.", "The band edges are HSE06's, by our DFT code, 6.2 eV apart. Aligned by the mean electrostatic potential, HSE06's valence-band top lies 0.79 eV below r²SCAN's, and its conduction-band bottom 0.40 eV above r²SCAN's, whose gap is 4.98 eV with the supercell's settings. Unless it is said below, a deep level stays put while those edges move, so its depth changes by that edge's shift.", "The defect's levels aren't settled, since at a charge of +4 and 0 the whole cell rearranged. Started from the same rearrangement, the perfect supercell gains nothing that matters in PBEsol, so the rearrangement is the defect's own, and reaches too far for this cell.", "The study goes on without counting those runs of the defect, so none of the numbers below is settled. That leaves no calculated state at a charge of +4, though one there may be stable. It may lie far lower, so any formation energy below may be far too high, and any charge beyond those that were calculated is a guess. As the Fermi level rises through the gap, the defect's charge goes from +2 to −1, then −2. (+2/−1) isn't settled: at a charge of +1, its electron might trap itself in so polar a crystal, and no distortion that would trap it was calculated. Whatever that state's energy, the charges +2 and 0 cross 1.60 eV above the valence-band top and 4.57 eV below the conduction-band bottom. (−1/−2) lies 2.14 eV above the valence-band top and 4.03 eV below the conduction-band bottom: its hole traps itself on a single O (one with 2 Ba and 1 P neighbours). That comes from the closed shell's own orbital, counted from the band edge, which avoids the self-interaction that spreads such a carrier. This level moves with that edge, so HSE06's shift is no part of its depth.", "At a charge of −2, its 10 nearest O (at first 2.70 to 3.20 Å away) move by up to 0.3 Å outwards. At a charge of +2, one O atom nearby moves 1.4 Å away from the site, and then has 1 P at 1.67 Å and 1 As at 1.72 Å, while 8 other O atoms move 0.7 to 1.3 Å. At a charge of −1 the defect has the trapped hole. 66% of its orbital is on one O, with 26% on another O nearby. The first O's bond to P, of 1.51 Å, lengthens by 0.05 Å, and its 2 bonds to Ba, of 2.64 to 3.04 Å, lengthen by between 0.25 and 0.30 Å. The O moves 0.25 Å relative to those neighbours.", "Formation energy, not settled: 0.56 eV with the Fermi level in mid-gap (0.36 eV at the valence-band top and −5.61 eV at the conduction-band bottom), under the conditions of growth that favour the defect most, with a chemical potential, counted from the element at 0 K, of −7.44 eV for Ba, in equilibrium with solid AsPO₄ from the Materials Project, solid BaAs₂O₆ (structure by analogy) and solid BaP₂O₆ from the Materials Project. Under the conditions that favour it least, it costs 1.05 eV more. Where the energy is below zero, the defect would form until it had moved the Fermi level.", "At a charge of −1 the defect can capture an electron from the conduction-band bottom, which frees 4.03 eV. Its luminescence isn't settled, since its levels aren't, so these numbers are only for information. The atoms then move, by 4.5 amu^½ Å in mass-weighted distance, and give 1.47 eV to phonons, so the emission peaks at 2.56 eV. Of that relaxation, 0.38 eV is the correction for the cell's size, mostly for the ions' polarisation beyond it. The motion and its forces are only those within the cell. By the forces that set off that motion, the phonons' mean energy is 74 meV, and so the Huang–Rhys factor is 20. That makes the band 0.77 eV wide at half its height in the cold, and 0.82 eV at 300 K. The two states' parabolas cross 1.1 eV up, which is the classical barrier to capture without light. Any error in HSE06's gap passes into these energies.", "At a charge of +4, +2 and 0 at least one starting structure didn't settle, or rearranged the whole cell, and is left out. At a charge of 0 or above, the vacancy's holes can bond the anions around it in many ways. So further starting structures brought those anions together, or moved one towards the empty site. The most promising new structures, if any, were also relaxed in r²SCAN, and count where it finds them clearly lower. A still lower one isn't ruled out.", "These further numbers aren't settled. States at a charge of +4 and 0 aren't counted, since the whole cell rearranged. A state at a charge of +1 isn't counted, since this method can't put a further, loosely held hole on the same footing as the trapped first one. If they are counted, then by r²SCAN's own states, at +4, +2, +1, 0, −1 and −2, without the trapped one, (+4/+2) lies 0.78 eV above the valence-band top, (+2/0) lies 1.26 eV above the valence-band top, the metastable (+2/+1) lies 1.65 eV above the valence-band top and (0/−2) lies 1.92 eV above the valence-band top."], "on_the_method": {"known_error": "This sort of defect wasn't checked systematically, but donors' levels deeper than 0.1 eV were 0.4 eV from measured ones on average, and anion vacancies' 0.6 eV; formation energies were 0.5 eV off for Schottky and Frenkel pairs, nearly all in halides, and a like calculation of neutral oxygen vacancies was 0.8 eV off."}}, "run_times": {"this_property": ["Our DFT code, r²SCAN single point (50 atoms, 15 k-points): 16 s on 16 vCPUs (Intel Xeon).", "Our DFT code, HSE06 single point with band energies (50 atoms, 9 k-points, bands at 3 k-points): 8.6 min on 16 vCPUs (Intel Xeon).", "Our DFT code, r²SCAN single point with band energies (50 atoms, 36 k-points, bands at 4 k-points): 11 s on 16 vCPUs (AMD EPYC).", "Our DFT code, r²SCAN DFPT Γ-point phonons, permittivity and Born charges with their ground state (50 atoms, 15 k-points, further k-points of its own for the field's response): 4.7 min on 16 vCPUs (Intel Xeon).", "pydefect, finite-size charge corrections, 32 runs: 2 to 5 s each on 4 vCPUs (AMD EPYC), summing to 85 s.", "Its runs, timed or not, include those on the perfect crystal, and any on an element, but not those behind its hull of competing phases."]}}